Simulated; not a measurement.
{"material": "amorphous W₇₈Ti₂₂", "family": "amorphous metals", "design": {"base": "W", "second": "Ti", "second_percent": 22, "third": null, "third_percent": 0, "fourth": null, "fourth_percent": 0}, "nominal_atomic_percent": {"Ti": 22.0, "W": 78.0}, "method": "One cell of this glass, which learned potentials quenched from the melt and DFT then relaxed. One cell's values scatter about the glass's. So fast a quench leaves more disorder than a real glass has, and the composition may really crystallise or unmix. VASP then calculated the cells in r²SCAN at one k-point, without spin. A cell counts as relaxed if no force is over 0.15 eV/Å. For the moduli, our DFT code relaxed the atoms of this cell further, to a tolerance of 0.01 eV/Å, in r²SCAN at one k-point, at VASP's volume and with spin treated as in VASP. No atom moved by more than 0.05 Å. Our DFT code then relaxed the atoms again under each of six strains, at ±1%. A cell gives no moduli if an atom then moves by over 0.15 Å. One k-point is coarse for a metal, so a finer mesh could move the moduli either way. The moduli are Voigt's averages, an upper bound. Neighbours are counted within the mean of their solid-angle shells, and their means are over the atoms. The mean bond length averages each kind of bond's median. The formation energy is from the elements' crystals and molecules, whose runs had their own cutoff and k-meshes, with no correction.", "check_against_measurements": {"summary": "Against measurements on amorphous metals, this method's mean error, and its root-mean-square error in a change, were: density 3% high and 9% (31 cases); Young's modulus 9% low and 17% (58 cases, and 2 with no value). Over amorphous materials of all sorts, they were 1% high and 2% for 50 bond lengths, and 1% high and 13% for 53 coordination numbers. No formation energy or thermal conductivity was compared. Magnetisations were compared almost only for alloys rich in Fe, Co and Ni. The spins start parallel, so a dilute alloy can keep a moment here and really be no ferromagnet, as Co₄₅Y₅₅ did, with 0.12 T. Moduli for which DFT relaxed the atoms under strain, as here, weren't compared with measurements. In those that were, a learned potential proposed how the atoms shift, which relaxes them less fully, and so gives stiffer values. So this record's method is probably further below measured moduli, on average, than that comparison shows.", "properties": {"density": {"bar": "missed, with an error in a change of 9%, against a bar of 5.5% and 80% for predicting no change", "least_change_taken_as_resolved": "10%"}, "Young's modulus": {"bar": "unchecked", "least_change_taken_as_resolved": "22%"}}}, "atoms_in_the_cell": {"Ti": 22, "W": 78}, "density_g_per_cm3": 15.453, "youngs_modulus_gpa": 159.063, "mean_coordination": 12.64, "mean_bond_length_angstrom": 2.88, "formation_energy_ev_per_atom": 0.308, "bulk_modulus_gpa": 231.559, "shear_modulus_gpa": 57.402, "failures": [], "structure_from_the_learned_potential": {"cubic_cell_side_angstrom": 11.834, "positions_angstrom": {"Ti": [[2.765, 6.67, 3.398], [1.21, 0.935, 11.227], [4.013, 11.4, 3.285], [0.398, 8.17, 3.979], [11.814, 4.005, 7.203], [2.367, 5.606, 8.063], [5.625, 2.148, 8.994], [11.073, 8.898, 9.23], [6.933, 4.681, 9.705], [2.521, 1.644, 8.392], [5.932, 10.115, 1.493], [9.372, 8.369, 7.237], [2.46, 7.847, 5.98], [4.594, 2.425, 3.909], [3.319, 0.574, 5.809], [8.099, 9.864, 9.503], [5.569, 7.493, 1.669], [5.788, 11.274, 10.736], [8.604, 3.856, 11.659], [9.891, 3.847, 9.285], [1.455, 10.501, 2.145], [6.153, 11.774, 4.988]], "W": [[0.926, 9.735, 11.336], [6.302, 4.413, 5.035], [2.042, 8.381, 8.892], [0.99, 3.765, 9.741], [0.307, 0.788, 6.364], [7.513, 6.638, 5.935], [1.04, 7.751, 1.22], [3.511, 11.122, 0.641], [2.618, 10.461, 7.4], [2.644, 1.475, 1.797], [8.919, 4.033, 4.909], [0.501, 5.46, 2.507], [10.689, 9.613, 1.807], [5.986, 5.183, 0.259], [10.451, 11.38, 10.81], [7.046, 9.461, 6.728], [7.574, 1.882, 4.496], [1.982, 10.343, 4.821], [3.162, 11.033, 9.922], [11.256, 10.811, 4.073], [6.955, 7.232, 8.469], [11.798, 7.129, 6.863], [5.891, 0.934, 1.792], [8.258, 6.239, 0.732], [4.964, 5.149, 2.924], [8.476, 1.419, 9.833], [11.381, 1.65, 8.924], [3.827, 1.652, 11.114], [3.316, 5.967, 0.917], [3.923, 4.194, 10.338], [9.75, 4.298, 2.37], [2.309, 2.988, 5.92], [4.491, 6.744, 10.039], [8.444, 11.234, 2.978], [6.766, 9.209, 4.021], [9.427, 8.664, 4.469], [11.776, 9.756, 6.575], [4.67, 7.365, 7.271], [8.843, 1.607, 1.395], [0.685, 11.141, 8.949], [9.695, 2.12, 6.795], [9.067, 11.188, 5.586], [5.08, 4.761, 7.852], [7.472, 0.668, 7.389], [9.323, 5.5, 7.464], [1.236, 5.519, 5.236], [11.073, 5.279, 11.766], [2.428, 3.879, 3.205], [11.534, 6.187, 9.251], [0.018, 2.728, 1.985], [3.699, 8.754, 11.585], [8.171, 8.64, 1.812], [8.212, 10.948, 0.266], [1.811, 3.775, 0.335], [6.444, 2.306, 11.466], [11.629, 3.45, 4.605], [6.792, 8.305, 11.153], [5.102, 11.575, 7.763], [8.996, 6.648, 9.98], [3.604, 8.95, 3.014], [4.559, 9.772, 5.734], [1.74, 6.445, 10.806], [4.434, 3.299, 1.221], [7.738, 6.292, 3.34], [10.862, 2.513, 11.426], [10.028, 8.358, 11.551], [5.201, 7.228, 4.641], [10.38, 6.121, 4.776], [9.895, 11.296, 8.089], [5.034, 9.243, 9.032], [7.107, 3.562, 2.316], [1.347, 1.094, 3.951], [5.197, 2.263, 6.464], [10.201, 1.455, 3.971], [7.515, 3.555, 7.279], [10.322, 7.035, 2.204], [3.832, 5.085, 5.522], [11.179, 0.268, 1.543]]}}, "structure_relaxed_by_dft": {"cubic_cell_side_angstrom": 11.826, "positions_angstrom": {"Ti": [[2.774, 6.75, 3.329], [1.221, 0.747, 10.956], [3.944, 11.639, 3.183], [0.394, 8.195, 3.968], [0.101, 3.892, 7.306], [2.497, 5.522, 8.046], [5.812, 2.235, 9.086], [10.821, 8.765, 9.048], [7.01, 4.737, 9.925], [2.481, 1.629, 8.296], [5.937, 10.138, 1.378], [9.327, 8.555, 6.939], [2.53, 7.849, 5.935], [4.63, 2.439, 4.027], [3.273, 0.619, 5.779], [7.993, 9.98, 9.351], [5.543, 7.461, 1.603], [5.858, 11.35, 10.6], [8.794, 3.724, 11.777], [9.934, 3.82, 9.294], [1.458, 10.435, 1.955], [6.01, 0.03, 5.073]], "W": [[0.87, 9.438, 11.1], [6.28, 4.491, 5.159], [2.058, 8.325, 8.842], [1.067, 3.725, 9.771], [0.305, 0.783, 6.338], [7.551, 6.709, 5.935], [1.085, 7.689, 1.173], [3.63, 11.372, 0.587], [2.6, 10.456, 7.319], [1.998, 1.438, 1.517], [8.908, 4.118, 5.039], [0.453, 5.47, 2.609], [10.689, 9.631, 1.78], [5.981, 4.883, 0.47], [10.502, 11.238, 10.71], [6.905, 9.459, 6.575], [7.541, 1.953, 4.764], [1.946, 10.363, 4.712], [3.111, 10.886, 9.932], [11.148, 10.803, 4.071], [7.061, 7.233, 8.494], [0.149, 7.103, 6.99], [6.283, 0.887, 2.176], [8.214, 6.202, 0.696], [4.935, 5.041, 2.962], [8.5, 1.324, 9.969], [11.374, 1.596, 8.904], [3.71, 1.707, 10.777], [3.415, 5.798, 0.953], [3.983, 4.226, 10.364], [9.636, 4.486, 2.531], [2.298, 2.988, 5.818], [4.572, 6.754, 10.07], [8.467, 11.269, 2.958], [6.599, 9.316, 3.895], [9.255, 8.686, 4.276], [11.825, 9.682, 6.509], [4.754, 7.348, 7.256], [8.816, 1.601, 1.488], [0.643, 11.009, 8.852], [9.692, 2.125, 6.863], [8.959, 11.237, 5.592], [5.185, 4.814, 7.959], [7.434, 0.718, 7.452], [9.498, 5.774, 7.519], [1.237, 5.552, 5.238], [11.151, 5.302, 11.782], [2.38, 3.805, 3.206], [11.662, 6.114, 9.306], [11.607, 2.885, 2.039], [3.756, 8.79, 11.667], [8.135, 8.665, 1.738], [8.271, 10.927, 0.163], [1.774, 3.848, 0.385], [6.427, 2.099, 11.64], [11.535, 3.501, 4.68], [6.795, 8.316, 11.082], [5.013, 11.659, 7.853], [9.069, 6.445, 10.051], [3.679, 9.088, 2.927], [4.488, 9.812, 5.693], [1.892, 6.406, 10.817], [4.33, 2.805, 1.308], [7.652, 6.304, 3.311], [11.014, 2.357, 11.382], [10.115, 8.283, 11.513], [5.202, 7.244, 4.594], [10.362, 6.23, 4.863], [9.898, 11.281, 8.01], [5.004, 9.223, 9.001], [7.103, 3.485, 2.507], [1.163, 1.105, 3.898], [5.154, 2.347, 6.579], [10.139, 1.506, 4.023], [7.631, 3.669, 7.39], [10.297, 7.081, 2.175], [3.81, 5.121, 5.511], [11.125, 0.314, 1.535]]}}, "run_times": ["tight r²SCAN relaxation in our DFT code, 6 runs (100 atoms): 42 to 81 s each on 16 vCPUs (AMD EPYC, Intel Xeon).", "r²SCAN relaxations in our DFT code at a strain of each sign, 27 runs (100 atoms): 70 to 274 s each on 16 vCPUs (AMD EPYC, Intel Xeon)."]}